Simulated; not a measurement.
{"property": "XPS core-level shifts at a defect", "host": "wurtzite GaN", "formula": "GaN", "space_group": "P6_3mc", "defect": "Al on a site of Ga next to In on a site of Ga", "symbol": "Al_Ga–In_Ga(0)", "charge": 0, "series": ["Core-level shifts of Al in wurtzite GaN", "Core-level shifts of In in wurtzite GaN", "Core-level shifts of the host's atoms around a guest on a site of Ga next to In on a site of Ga in wurtzite GaN"], "method": "Every value is calculated by DFT, and not measured, in the plane-wave PAW program VASP 6.6.1. The cell has 156 sites, on a lattice from r²SCAN in our DFT code, with one mean-value k-point, a cutoff of 410 eV, a finer grid for the density than usual and the PAW files Al_GW, Ga_d_GW, In_d and N. The start is the lowest state of this charge in an earlier search of many sites, shapes and spins, in r²SCAN and HSE06. Its relaxation is in the meta-GGA r²SCAN, as a closed shell. That state's bonds, charges and core levels are used to choose at most three atoms, within 5.5 Å of the defect. On that structure, r²SCAN, the screened hybrid HSE06 and the GGA PBEsol give each one's binding energy as the difference of two total energies (ΔSCF), without and with a whole core hole. Its electron leaves the cell, the valence electrons relax, and the atoms and the other core electrons are held. The hole has no spin, and there is no spin–orbit coupling. Such an energy holds a constant of the PAW file, so only its shift is given, from a reference in the same supercell. Our own code aligns each cell with the perfect one by its far atoms' core levels, and takes out the potential of a charged defect's images, as Kumagai and Oba's point charges (Phys. Rev. B 89, 195205) in the crystal's calculated static permittivity. Bader charges are from critic2, with the smooth valence density summed in the whole density's basins, so they can differ from all-electron ones. The warm-ups start from neutral atoms' density, which in a charged cell draws a harmless warning from VASP's mixer (BRMIX).", "definitions": "A positive shift is to a higher binding energy. It's that between two peaks of one sample, with one Fermi level, in the limit of few defects. A defect that moves the Fermi level also moves all the peaks together, which isn't counted. A charged defect's own potential is counted, with no screening by free carriers or by a nearby defect of the other sign. The initial-state part is from the Kohn–Sham core level in the ground state, and the screening part is the rest, which is negative where the electrons screen the hole better than at the reference. The final state is the one that an SCF with a closed shell reached, and there are no satellites, widths or intensities. Few atoms lie beside a dilute defect, so a shift doesn't show that its peak could be seen. A small v is a vacancy.", "lab_check": "This method missed its lab check, whose mark was a mean miss of 25%. On 36 shifts of a host's atom with one or two known bonds changed, r²SCAN's mean miss was 0.63 eV, or 56% of the measured shifts' mean size (59% in HSE06 and 52% in PBEsol). Of the 34 that were measured at 0.3 eV or more, it gave 33 the right sign and 1 almost no shift, but it gave the smaller shift of Si–H in silicon the wrong sign. All are lines of O, C, Si, Ge or As, so no metal's line was checked, and none was measured at a lone defect in a bulk crystal. They are of the same bond at a surface, at an interface or in a film, where its strain, screening and charge differ. Our shift was too large in 13 of the 14 where our defect was charged (mostly O–H), and too small in 15 of the 22 where it was neutral. On 6 shifts between two forms of a guest, mostly in heavily doped or implanted samples, r²SCAN's mean miss was 2.55 eV (89%), with every sign right. Most of that miss is from two shifts in SiO₂ between forms of opposite charge, which it made about 2.5 times too large.", "known_error": "In our tests in r²SCAN, a cell about twice as large moved 35 shifts at 16 charged defects by a mean 0.02 eV (1.5% of their mean size) and at most 0.08, and 12 shifts at 6 neutral ones by a mean 0.04 eV (6%) and at most 0.15, at a deep defect in silicon. A cutoff of 600 eV with harder PAW files for the light elements moved 20 shifts by a mean 0.01 eV (0.7%). Like atoms' core levels in the perfect cells differ by up to 0.04 eV, and mostly by under 0.01, so a shift of under 0.1 eV means little. Searching 61 defects again, with three times the random moves, found a lower state at 7 of their 183 stable charges (4%).", "notes": ["In our tests on a few gas molecules, the frozen core of this PAW file for Al put two Al 2p shifts a mean 0.15 eV (12%) off all-electron ΔSCF's in PySCF."], "lines": [{"line": "Al 2p", "atom": "Al1", "which": "the defect's own Al", "neighbours_in_r²SCAN": "4 N at 1.87 to 1.90 Å", "Bader_charge_in_r²SCAN_e": 2.41, "against": "the line of Al_Ga(0) in the same crystal", "shift_eV": {"r²SCAN": -0.07, "HSE06": -0.06, "PBEsol": -0.06}, "agreement_between_methods": "The three methods agree that it's within 0.1 eV of zero. They span 0.01 eV.", "parts_in_r²SCAN_eV": {"initial_state": -0.06, "screening": -0.01}, "alignment_and_images_included_in_r²SCAN_eV": 0.07, "reference_sites_in_r²SCAN": [{"neighbours": "4 N at 1.89 to 1.90 Å", "Bader_charge_e": 2.41}]}, {"line": "In 3d", "atom": "In2", "which": "the defect's own In", "neighbours_in_r²SCAN": "4 N at 2.11 Å", "Bader_charge_in_r²SCAN_e": 1.54, "against": "the line of In_Ga(0) in the same crystal", "shift_eV": {"r²SCAN": 0.02, "HSE06": 0.02, "PBEsol": 0.02}, "agreement_between_methods": "The three methods agree that it's within 0.1 eV of zero. They span 0.00 eV.", "parts_in_r²SCAN_eV": {"initial_state": 0.01, "screening": 0.01}, "alignment_and_images_included_in_r²SCAN_eV": 0.0, "reference_sites_in_r²SCAN": [{"neighbours": "4 N at 2.10 to 2.11 Å", "Bader_charge_e": 1.55}]}, {"line": "N 1s", "atom": "N3", "which": "the N whose bonds the defect changes most, or one of several such, which is on or near a site of its own, 1.9 Å from the nearest part of the defect", "neighbours_in_r²SCAN": "1 Al at 1.87 Å, 2 Ga at 1.93 to 1.94 Å and 1 In at 2.11 Å", "Bader_charge_in_r²SCAN_e": -1.79, "against": "the line of N in the perfect crystal", "shift_eV": {"r²SCAN": -0.25, "HSE06": -0.25, "PBEsol": -0.26}, "agreement_between_methods": "The three methods agree on the sign. They span 0.01 eV, or 4% of their mean size.", "parts_in_r²SCAN_eV": {"initial_state": -0.33, "screening": 0.08}, "alignment_and_images_included_in_r²SCAN_eV": 0.07, "reference_sites_in_r²SCAN": [{"neighbours": "4 Ga at 1.95 Å", "Bader_charge_e": -1.61}]}], "structure_in_r²SCAN": {"shape": "One Al lies on a 4-fold site of Ga, with 4 N at 1.87 to 1.90 Å. One In lies on a 4-fold site of Ga, with 4 N at 2.11 Å. Those two atoms are 3.21 Å apart.", "largest_force_eV_per_Å": 0.02, "triplet_above_the_closed_shell_at_this_structure_and_k_point_eV": 3.14, "nearest_and_most_shifted_atoms": {"columns": "atom, x, y and z (Å from the defect's middle), Bader charge (e), and initial-state shift (eV; Al 2p, Ga 2p, In 3d and N 1s) from its own site in the perfect crystal, or for one of the defect's own atoms from its reference", "rows": ["Al1 -0.807 -1.389 0.000 +2.41 -0.06", "In2 0.807 1.389 0.000 +1.54 +0.01", "N3 -0.910 0.355 -0.664 -1.79 -0.33", "N4 -2.346 -2.282 -0.614 -1.81 -0.23", "N5 0.769 -2.248 -0.612 -1.81 -0.14", "N6 -0.781 -1.358 1.903 -1.80 -0.16", "N7 2.538 0.404 -0.681 -1.60 -0.15", "N8 0.814 3.382 -0.681 -1.60 -0.12", "N9 0.813 1.397 2.114 -1.60 -0.11", "Ga10 -2.368 -2.282 -2.574 +1.61 +0.02", "Ga11 -2.364 -2.275 2.589 +1.61 +0.03", "Ga12 -2.370 -4.122 0.010 +1.61 +0.00", "Ga13 -3.958 -1.365 0.006 +1.61 +0.03", "Ga14 0.805 -4.104 0.008 +1.61 +0.03", "Ga15 0.809 -2.276 -2.576 +1.61 +0.03", "Ga16 0.805 -2.270 2.589 +1.61 +0.03", "N17 0.812 1.396 -3.194 -1.62 +0.11"]}, "references": {"Al_Ga(0)": "One Al lies on a 4-fold site of Ga, with 4 N at 1.89 to 1.90 Å.", "In_Ga(0)": "One In lies on a 4-fold site of Ga, with 4 N at 2.10 to 2.11 Å."}, "primitive_cell_Å": ["3.1839 0.0000 0.0000", "-1.5920 2.7574 0.0000", "0.0000 0.0000 5.1846"], "supercell_matrix": [[3, -1, 1], [-2, -3, 2], [1, -2, -2]], "nearest_image_Å": 12.6}, "run_times": ["r²SCAN relaxation in VASP, with core levels and a triplet's single point, 3 runs (156 atoms): 978 to 1,327 s each on 16 vCPUs (AMD EPYC, Intel Xeon).", "r²SCAN relaxation of the perfect cell in VASP, with core levels (156 atoms): 701 s on 16 vCPUs (AMD EPYC).", "r²SCAN single point in VASP, and its Bader charges in critic2, 4 runs (156 atoms): 422 to 752 s each on 16 vCPUs (AMD EPYC, Intel Xeon).", "r²SCAN single points without a core hole and with each, in VASP, from a semilocal warm-up, 4 runs (156 atoms): 733 to 3,058 s each on 16 vCPUs (AMD EPYC, Intel Xeon).", "HSE06 single point without a core hole, in VASP, from a semilocal warm-up, 4 runs (156 atoms): 2,402 to 3,048 s each on 16 vCPUs (AMD EPYC, Intel Xeon).", "HSE06 single point with a core hole, in VASP, from a semilocal warm-up, 6 runs (156 atoms): 1,786 to 3,708 s each on 16 vCPUs (AMD EPYC, Intel Xeon).", "PBEsol single points without a core hole and with each, in VASP, from a semilocal warm-up, 4 runs (156 atoms): 486 to 947 s each on 16 vCPUs (AMD EPYC, Intel Xeon).", "PBEsol single point without a core hole, in VASP, from a semilocal warm-up (156 atoms): 181 s on 16 vCPUs (Intel Xeon)."]}